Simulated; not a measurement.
{"formula": "Cd3ZnSe4", "space_group": "P-43m", "property": "point defect", "of": {"defect": "Zn on Cd's site"}, "method": {"name": "r²SCAN+rVV10 supercell at one k-point, searched from several starting structures in PBEsol, corrected for its size, and set against HSE06's band edges", "program": "VASP 6.6.1, with our DFT code for the band edges and the permittivity, and pydefect 0.10.1 for the correction", "known_error": "This sort of defect wasn't checked systematically, but donors' levels deeper than 0.1 eV were 0.4 eV from measured ones on average, and anion vacancies' 0.6 eV; formation energies were 0.5 eV off for Schottky and Frenkel pairs, nearly all in halides, and a like calculation of neutral oxygen vacancies was 0.8 eV off."}, "notes": ["Charges from +2 to −2 were calculated, in a supercell of 48 atoms whose images lie 10.4 Å apart. There, at one mean-value k-point, away from Γ, VASP relaxed 15 defect structures with PBEsol, and then, with r²SCAN+rVV10, the best at each charge that the defect held. A relaxation stops, often at its first step in the second functional, once it is predicted to gain under 4 meV more in the first or 8 meV in the second, and that gain is counted. One that runs out of steps may have up to 50 meV left. The size correction (after Kumagai and Oba) uses a static permittivity of 9.8.", "An electron that might trap itself beside it wasn't sought. Only the nearest neighbours are listed, so longer bonds may be left out.", "The remaining notes are on the crystal's structure and ground state.", "The gap in r²SCAN+rVV10 is typically 20 to 30% too narrow, by our tests."], "caution": "Some of these results are doubtful; see the notes after them.", "structure": {"cell": {"a": 5.984}, "sites": [["Cd", "3c", 0, 0.5, 0.5], ["Zn", "1a", 0, 0, 0], ["Se", "4e", 0.2376, 0.2376, 0.2376]], "relaxed_in": "r²SCAN+rVV10", "starting_structure": "a calculated one from the Materials Project"}, "values": {"host_band_gap_eV": 1.7, "stable_charges": [0], "transition_levels": [], "formation_energy_with_fermi_level_at_valence_band_top_eV": {"0": 0.04}, "formation_energy_with_fermi_level_in_mid_gap_eV": 0.04, "growth_for_these_energies": {"favours_the_defect": "most", "chemical_potentials_from_elements_at_0_K_eV": {"Zn": -0.2, "Cd": 0.0}, "in_equilibrium_with": ["the phases into which the crystal would decompose, in its place", "solid ZnSe from the Materials Project"]}}, "ground_state": {"method": "r²SCAN+rVV10", "program": "our DFT code", "energy_above_hull_meV_per_atom": 9, "magnetic_order": "none"}, "notes_on_the_results": {"notes": ["Aligned by the mean electrostatic potential, HSE06's valence-band top lies 0.28 eV below r²SCAN+rVV10's, and its conduction-band bottom 0.25 eV above r²SCAN+rVV10's, whose gap is 1.16 eV with the supercell's settings. Unless it is said below, a deep level stays put while those edges move, so its depth changes by that edge's shift.", "The defect is neutral at every Fermi level, with no level in the gap.", "At a charge of 0, it has 4 Se at 2.48 Å, where Cd had 4 Se at 2.64 Å.", "These energies put the crystal 9 meV per atom above its competing phases of other formulas, which is within the functional's error, so it is taken as level with them, which narrows the chemical potentials' range or fixes them.", "With the Fermi level at the valence-band top, the formation energy is 1.28 eV at a charge of +2. By these runs that charge is never stable, and in a larger cell the defect may not keep it."]}, "run_times": {"this_property": ["Our DFT code, r²SCAN single point, 2 runs (8 atoms): 8 s (54 k-points) and 8 s (256 k-points) on 4 vCPUs (AMD EPYC).", "Our DFT code, r²SCAN single point with band energies, 3 runs (8 atoms): from 5 s (5×5×5 k-mesh, bands at 4 k-points) to 9 s (54 k-points, bands at 19 k-points) on 4 vCPUs (AMD EPYC), summing to 21 s.", "Our DFT code, HSE06 single point (8 atoms, 5×5×5 k-mesh): 32 s on 16 vCPUs (AMD EPYC).", "Our DFT code, r²SCAN DFPT Γ-point phonons, permittivity and Born charges with their ground state (8 atoms, 108 k-points, 500-point k-mesh for the density and further k-points of its own for the field's response): 44 s on 16 vCPUs (AMD EPYC).", "pydefect, finite-size charge corrections, 15 runs: 2 to 4 s each on 4 vCPUs (AMD EPYC), summing to 39 s.", "Its runs, timed or not, include those on the perfect crystal, and any on an element, but not those behind its hull of competing phases."]}}